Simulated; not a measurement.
{"formula": "SrSe2", "space_group": "Pnma", "property": "lattice thermal conductivity", "of": {"temperature_K": 300}, "method": {"name": "harmonic phonons by finite displacements in r²SCAN+rVV10", "program": "Our DFT code for the forces and phonopy 4.13 for the interpolation, with our own scripts for the force constants and sums", "known_error": "In our tests of r²SCAN, 11 of 136 crystals with a measured structure had an imaginary mode, and in 7 crystals whose lowest mode was at 20i to 73i cm⁻¹, VASP's lay within 9 cm⁻¹ of it."}, "notes": ["Wavevectors q are in the reciprocal axes of the conventional cell."], "caution": "Some of these results are doubtful; see the notes after them.", "structure": {"cell": {"a": 7.413, "b": 4.055, "c": 10.375}, "sites": [["Sr", "4c", 0.1822, 0.25, 0.1502], ["Se", "4c", 0.0976, 0.25, 0.4577], ["Se", "4c", 0.1364, 0.25, 0.8432]], "relaxed_in": "r²SCAN+rVV10", "starting_structure": "a calculated one from the Alexandria database"}, "values": {"conductivity_W_per_m_K": null}, "ground_state": {"method": "r²SCAN+rVV10", "program": "our DFT code", "energy_above_hull_meV_per_atom": 73, "magnetic_order": "none"}, "notes_on_the_results": {"notes": ["No conductivity was calculated, since the Boltzmann equation needs every phonon to be real.", "There are imaginary modes at 3 of the 8 wavevectors that were calculated. The lowest calculated mode is 29i cm⁻¹ at q = (1/2, 0, 1/2). It has 88% of its kinetic energy on Se and 12% on Sr, and moves the atoms mostly along b. Se moves furthest. So the crystal would distort at 0 K, unless zero-point motion prevents it. Heat can make such a structure stable, which harmonic phonons can't show.", "The remaining notes are on the crystal's structure and ground state.", "Another structure of this formula, one built by analogy in space group I4/mcm, lies 67 meV per atom below the crystal.", "At its size, the gap in r²SCAN+rVV10 is typically 20 to 40% too narrow, by our tests, and can be under half the real one."]}, "run_times": {"this_property": ["Our DFT code, r²SCAN+rVV10 single point, 51 runs: from 26 s (12 atoms, 192 k-points) to 3.0 min (24 atoms, 96 k-points) on 16 vCPUs, summing to 63 min.", "Our DFT code, r²SCAN DFPT permittivity and Born charges with their ground state (12 atoms, 72 k-points, 576-point k-mesh for the density and further k-points of its own for the field's response): 2.3 min on 16 vCPUs (Intel Xeon).", "phonopy, phonon spectrum and thermal properties from given force constants (12 atoms): 2 s on 4 vCPUs (AMD EPYC).", "phonopy, phonon density of states from given force constants (12 atoms): 2 s on 4 vCPUs (AMD EPYC).", "Together these used 17 vCPU-hours."]}}